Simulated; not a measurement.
{"formula": "LiSr2CeSe4", "space_group": "P2/m", "property": "Bader charges", "method": {"name": "r²SCAN+rVV10, with Bader's analysis of the density", "program": "our DFT code", "known_error": "In our tests on over 100 crystals, our DFT code's and VASP's mean charges of an element differed by 0.01 e in the median, and by about 0.3 e at most, in perchlorates, where our DFT code's match a calculation with all the electrons."}, "notes": ["A Bader charge is not an oxidation state: in a salt it's usually smaller, and in an alloy it also counts how the atoms share the space.", "Our own script averages the atoms' charges, and gives any maximum of the density on a bond between two like atoms of a non-metal or metalloid to those atoms.", "The remaining notes are on the crystal's structure and ground state.", "r²SCAN leaves the 4f electron of trivalent Ce at the Fermi level, which can make an insulator a metal. A partly filled 4f shell has several states in r²SCAN, and a calculation can end in one that is up to 0.1 eV per atom above the lowest.", "Beside the open 4f shell of trivalent Ce, Eu or Yb, the gap in r²SCAN+rVV10 usually opens at the 4f levels, and was 4 to 8 times too narrow in our tests on five oxides.", "r²SCAN+rVV10 can choose the wrong magnetic order, or give one to a crystal that really has none."], "caution": "The crystal's structure or ground state is in some doubt; see the notes after the results.", "structure": {"cell": {"a": 7.357, "b": 4.334, "c": 7.426, "beta": 108.96}, "sites": [["Li", "1a", 0, 0, 0], ["Sr", "1f", 0, 0.5, 0.5], ["Sr", "1g", 0.5, 0, 0.5], ["Ce", "1e", 0.5, 0.5, 0], ["Se", "2m", 0.2514, 0, 0.7647], ["Se", "2n", 0.2482, 0.5, 0.237]], "relaxed_in": "r²SCAN+rVV10", "starting_structure": "a calculated one from the Alexandria database"}, "values": {"mean_charges_e": {"Li": 0.92, "Sr": 1.49, "Ce": 1.81, "Se": -1.43}, "mean_basin_volumes_Å3": {"Li": 4.5, "Sr": 19.1, "Ce": 21.3, "Se": 40.0}}, "ground_state": {"method": "r²SCAN+rVV10", "program": "our DFT code", "energy_above_hull_meV_per_atom": 50, "magnetic_order": "antiferromagnetic", "kind_of_order_is_decided_in_this_method": false}, "notes_on_the_results": {"notes": ["The remaining notes are on the crystal's structure and ground state.", "The magnetic order is undecided, since the states that were compared may fill their orbitals differently."]}, "run_times": {"this_property": ["Our DFT code, r²SCAN+rVV10 single point with Bader charges (16 atoms, 100 k-points, spin-polarised): 1.9 min on 16 vCPUs (Intel Xeon)."]}}